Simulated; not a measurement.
{"formula": "HfPt", "space_group": "Cmcm", "property": "electric field gradients and quadrupole couplings", "method": {"name": "r²SCAN", "program": "dft", "known_error": "In our tests on 74 crystals, 83 quadrupole couplings of various elements lay typically 10% from the measured ones, and within 25% four times in five, though small ones can be far off."}, "notes": ["The gradients are for atoms at rest. Vzz is the tensor's principal value of largest size. A coupling is the size of eQVzz/h, for the isotope's tabulated quadrupole moment Q (Stone, IAEA, INDC(NDS)-0833, 2021).", "Spin–orbit coupling is left out, which can move the gradients at and beside Hf and Pt. In our tests it moved some heavy elements' by next to nothing, and Bi's in Bi₂Se₃ by over half."], "values": {"sites": {"Hf": {"Vzz_1e21_V_per_m2": 1.87, "asymmetry": 0.73, "Vzz_axis": "along a", "isotope": "177Hf", "quadrupole_coupling_size_MHz": 152, "highest_NQR_line_MHz": 30.8}, "Pt": {"Vzz_1e21_V_per_m2": null}}}, "structure": {"cell": {"a": 3.381, "b": 10.321, "c": 4.277}, "sites": [["Hf", "4c", 0, 0.1421, 0.25], ["Pt", "4c", 0, 0.4074, 0.25]], "relaxed_in": "r²SCAN", "starting_structure": "a calculated one from the Materials Project"}, "ground_state": {"method": "r²SCAN", "program": "dft", "energy_above_hull_meV_per_atom": 0, "magnetic_order": "none"}, "notes_on_the_results": {"notes": ["In 10²¹ V/m², Vzz comes out as +32.2 (asymmetry 0.28) at Pt. That isn't given as a value, since it's what is left of large parts that cancel, on which our codes have disagreed."]}, "run_times": {"this_property": ["r²SCAN single point with electric field gradients, 2 runs (4 atoms): 24 s (4,992 k-points) and 46 s (13,068 k-points) on 16 vCPUs (AMD EPYC)."]}}